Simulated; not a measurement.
{"material": "amorphous C₆₅Si₂₈O₇ at 2.133 g/cm³", "family": "covalent amorphous films", "design": {"base": "C", "second": "Si", "second_percent": 28, "third": "O", "third_percent": 7, "fourth": null, "fourth_percent": 0, "packing": 76}, "nominal_atomic_percent": {"C": 65.0, "O": 7.0, "Si": 28.0}, "method": "One cell of this glass, which learned potentials quenched from the melt and DFT then relaxed. One cell's values scatter about the glass's. Springs hindered gas molecules from forming while it was hot, and O from bonding to C or H. The density is an input. So fast a quench leaves far more dangling bonds than a real film has, and the composition may really crystallise or unmix. VASP then calculated the cells in r²SCAN+rVV10 at one k-point, without spin. A cell counts as relaxed if no force is over 0.15 eV/Å. A learned potential proposes how the ions follow a strain or a field, and directions in which it slides are pinned. That can leave one cell's modulus a fifth too high. The moduli are Voigt's averages, an upper bound. Neighbours are counted within 0.4 Å of the sum of their covalent radii but not across four-membered rings, and their means are over the atoms other than hydrogen. The mean bond length averages each kind of bond's median, and leaves out bonds to hydrogen. The formation energy is from the elements' crystals and molecules, whose runs had their own cutoff and k-meshes, with no correction. The electrons' responses are plain r²SCAN's. The spectrum is of independent electrons on a finer mesh, with the empty bands raised by HSE06's shift. The index is at 633 nm, from ε∞ in a finite field, with that spectrum's dispersion. A defect's absorption can pull a cell's index below √ε∞.", "check_against_measurements": {"summary": "Against measurements on deposited films, at their measured densities, this method's mean error, and its root-mean-square error in a change, were: Young's modulus 15% high and 31% (9 cases, and 4 with no value); index 31% high and 76% (10 cases, and 7 with no value); dielectric constant κ 4% low and 23% (13 cases, and 1 with no value). Over amorphous materials of all sorts, they were 1% high and 2% for 50 bond lengths, and 1% high and 13% for 53 coordination numbers. The index did no better than predicting no change. No formation energy or thermal conductivity was compared.", "properties": {"Young's modulus": {"bar": "missed, with an error in a change of 31%, against a bar of 22% and 143% for predicting no change", "least_change_taken_as_resolved": "37%"}, "dielectric constant κ": {"bar": "missed, with an error in a change of 23%, against a bar of 15% and 40% for predicting no change", "least_change_taken_as_resolved": "27%"}, "mean bond length": {"bar": "missed, with an error in a change of 2.7% among films, against a bar of 2% and 22% for predicting no change", "least_change_taken_as_resolved": "4%"}, "mean coordination number": {"bar": "missed, with an error in a change of 13% (15% among films), against a bar of 10% and 69% for predicting no change", "least_change_taken_as_resolved": "17%"}}, "failed": {"refractive index": "an error in a change of 76%, against a bar of 3.5% and 18% for predicting no change"}}, "atoms_in_the_cell": {"C": 65, "O": 7, "Si": 28}, "density_g_per_cm3": 2.133, "youngs_modulus_gpa": 156.992, "mean_coordination": 3.24, "mean_bond_length_angstrom": 1.736, "formation_energy_ev_per_atom": 0.24, "pressure_gpa": -3.612, "bulk_modulus_gpa": 93.202, "shear_modulus_gpa": 64.38, "failures": [], "structure_from_the_learned_potential": {"cubic_cell_side_angstrom": 10.934, "positions_angstrom": {"C": [[8.299, 8.25, 1.665], [8.161, 9.442, 7.979], [8.501, 9.198, 5.507], [5.9, 0.678, 1.345], [9.302, 1.184, 9.05], [5.575, 10.599, 5.526], [10.374, 6.339, 3.872], [5.079, 1.321, 2.278], [4.616, 7.579, 3.336], [9.674, 0.62, 2.702], [8.246, 9.79, 4.256], [9.39, 8.055, 5.597], [3.943, 1.624, 4.187], [0.037, 1.482, 7.095], [8.114, 4.59, 9.064], [1.683, 9.03, 3.53], [10.451, 2.684, 6.481], [5.285, 8.094, 2.267], [8.815, 4.575, 6.186], [6.119, 0.266, 4.372], [3.821, 1.998, 1.941], [0.283, 6.484, 1.387], [7.442, 10.864, 3.84], [10.546, 10.214, 7.96], [7.903, 5.013, 10.352], [6.265, 9.616, 6.442], [5.438, 9.464, 7.782], [7.747, 9.573, 6.683], [2.024, 1.528, 5.656], [3.904, 0.308, 10.62], [8.069, 4.208, 0.55], [8.166, 8.665, 0.37], [6.839, 8.338, 10.584], [0.803, 5.914, 6.384], [1.725, 2.481, 3.415], [9.597, 9.152, 8.406], [9.238, 3.305, 6.872], [10.239, 0.642, 8.063], [8.156, 3.635, 1.628], [0.23, 3.218, 5.333], [1.387, 7.082, 8.575], [1.268, 0.967, 6.695], [3.363, 1.099, 5.317], [5.193, 1.155, 3.669], [4.425, 8.38, 7.333], [9.802, 7.567, 4.317], [10.22, 1.86, 2.877], [8.934, 0.4, 10.131], [0.654, 6.739, 0.132], [4.172, 0.055, 6.01], [1.352, 2.534, 4.841], [5.351, 0.048, 0.128], [3.516, 0.104, 9.18], [7.713, 0.486, 0.004], [3.122, 2.207, 3.132], [7.334, 0.599, 1.36], [10.827, 6.303, 2.563], [0.691, 2.14, 2.522], [6.539, 0.182, 10.072], [10.503, 10.235, 2.521], [0.773, 9.812, 3.228], [2.351, 10.329, 9.046], [0.992, 6.972, 9.88], [0.481, 6.684, 7.489], [8.095, 0.727, 2.686]], "O": [[3.826, 2.935, 7.68], [5.379, 5.983, 10.13], [6.789, 6.663, 7.274], [3.64, 4.784, 5.736], [3.73, 8.598, 0.048], [5.488, 2.763, 9.701], [6.036, 3.62, 6.093]], "Si": [[3.232, 9.276, 6.155], [4.674, 4.16, 6.878], [0.409, 10.249, 0.735], [8.435, 2.799, 8.467], [3.136, 1.936, 0.23], [8.193, 5.785, 7.582], [10.5, 5.019, 5.26], [6.353, 1.656, 8.815], [9.76, 7.514, 7.416], [2.975, 7.939, 4.261], [4.727, 0.308, 7.791], [1.423, 10.194, 7.451], [9.308, 8.859, 3.044], [6.725, 9.467, 9.112], [4.422, 5.454, 8.924], [2.607, 9.819, 10.808], [9.56, 9.573, 10.297], [3.191, 7.092, 7.962], [5.88, 7.638, 6.28], [2.612, 6.096, 5.918], [7.221, 4.215, 5.035], [6.905, 7.111, 2.183], [0.933, 1.588, 0.777], [6.746, 6.455, 10.848], [8.44, 2.666, 3.111], [3.946, 3.26, 9.356], [6.049, 6.415, 4.228], [5.235, 8.981, 0.643]]}}, "structure_relaxed_by_dft": {"cubic_cell_side_angstrom": 10.934, "positions_angstrom": {"C": [[8.313, 8.223, 1.659], [8.164, 9.449, 7.986], [8.477, 9.145, 5.502], [5.907, 0.697, 1.338], [9.272, 1.188, 9.03], [5.567, 10.591, 5.526], [10.365, 6.347, 3.863], [5.102, 1.365, 2.266], [4.606, 7.536, 3.329], [9.671, 0.614, 2.732], [8.217, 9.74, 4.232], [9.391, 8.053, 5.602], [3.935, 1.594, 4.175], [0.061, 1.502, 7.125], [8.093, 4.578, 9.041], [1.706, 9.014, 3.504], [10.474, 2.697, 6.501], [5.305, 8.094, 2.296], [8.82, 4.585, 6.163], [6.109, 0.252, 4.372], [3.833, 2.005, 1.937], [0.281, 6.594, 1.368], [7.421, 10.818, 3.827], [10.553, 10.214, 7.958], [7.884, 4.995, 10.33], [6.263, 9.599, 6.447], [5.43, 9.459, 7.784], [7.737, 9.552, 6.692], [2.039, 1.522, 5.675], [3.879, 0.3, 10.636], [8.033, 4.179, 0.53], [8.16, 8.671, 0.372], [6.828, 8.328, 10.6], [0.837, 5.904, 6.365], [1.721, 2.479, 3.422], [9.594, 9.129, 8.42], [9.244, 3.308, 6.865], [10.244, 0.638, 8.066], [8.103, 3.612, 1.619], [0.252, 3.228, 5.355], [1.433, 7.152, 8.539], [1.287, 0.972, 6.726], [3.368, 1.084, 5.328], [5.197, 1.147, 3.667], [4.408, 8.363, 7.308], [9.828, 7.567, 4.308], [10.184, 1.876, 2.895], [8.903, 0.405, 10.106], [0.658, 6.898, 0.111], [4.177, 0.05, 6.016], [1.365, 2.523, 4.849], [5.333, 0.047, 0.143], [3.514, 0.089, 9.188], [7.702, 0.488, 10.929], [3.124, 2.19, 3.132], [7.345, 0.583, 1.354], [10.83, 6.352, 2.529], [0.663, 2.174, 2.539], [6.514, 0.167, 10.076], [10.524, 10.251, 2.513], [0.795, 9.807, 3.215], [2.36, 10.293, 9.038], [1.0, 7.096, 9.852], [0.531, 6.702, 7.467], [8.087, 0.7, 2.689]], "O": [[3.857, 2.922, 7.705], [5.353, 5.975, 10.216], [6.798, 6.682, 7.296], [3.71, 4.799, 5.729], [3.716, 8.597, 0.076], [5.508, 2.76, 9.742], [6.067, 3.608, 6.131]], "Si": [[3.218, 9.261, 6.134], [4.697, 4.154, 6.902], [0.392, 10.316, 0.726], [8.392, 2.78, 8.432], [3.102, 1.94, 0.238], [8.2, 5.784, 7.564], [10.518, 5.036, 5.256], [6.319, 1.643, 8.832], [9.78, 7.493, 7.426], [2.971, 7.908, 4.24], [4.718, 0.293, 7.8], [1.441, 10.178, 7.444], [9.343, 8.862, 3.016], [6.715, 9.452, 9.119], [4.436, 5.438, 8.976], [2.584, 9.811, 10.81], [9.564, 9.561, 10.296], [3.224, 7.061, 7.985], [5.877, 7.637, 6.285], [2.635, 6.09, 5.911], [7.221, 4.2, 5.037], [6.913, 7.105, 2.194], [0.856, 1.71, 0.738], [6.754, 6.447, 10.871], [8.406, 2.64, 3.125], [3.96, 3.264, 9.39], [6.058, 6.393, 4.23], [5.221, 8.995, 0.674]]}}, "run_times": ["melt and quenches on learned NEPs in LAMMPS, and an anneal on PET-MAD-S 1.6, 6 runs (100 atoms): 5,025 to 5,323 s each on 4 vCPUs (AMD EPYC).", "r²SCAN+rVV10 relaxation in VASP, 4 runs (100 atoms): 313 to 939 s each on 16 vCPUs (AMD EPYC, Intel Xeon).", "a step, with no result, 2 runs: 90 to 109 s each on 16 vCPUs (AMD EPYC).", "r²SCAN+rVV10 elastic constants in VASP, 4 runs (100 atoms): 698 to 1,892 s each on 16 vCPUs (AMD EPYC, Intel Xeon).", "HSE06 levels in VASP, 2 runs (100 atoms): 99 to 104 s each on 16 vCPUs (AMD EPYC).", "r²SCAN optical spectrum in VASP, 2 runs (100 atoms): 304 to 494 s each on 16 vCPUs (AMD EPYC)."]}